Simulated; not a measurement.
{"formula": "Cs2ThW3O12", "space_group": "R-3m", "property": "electric field gradients and quadrupole couplings", "method": {"name": "r²SCAN", "program": "dft", "known_error": "In our tests on 74 crystals, 83 quadrupole couplings of various elements lay typically 10% from the measured ones, and within 25% four times in five, though small ones can be far off."}, "notes": ["The gradients are for atoms at rest. Vzz is the tensor's principal value of largest size. A coupling is the size of eQVzz/h, for the isotope's tabulated quadrupole moment Q (Stone, IAEA, INDC(NDS)-0833, 2021). A site's number counts its element's sites in the structure's order.", "Spin–orbit coupling is left out, which can move the gradients at and beside Th and W. In our tests it moved some heavy elements' by next to nothing, and Bi's in Bi₂Se₃ by over half.", "We haven't compared a gradient at Th and W with measurement, so the known error doesn't cover it.", "The remaining notes are on the crystal's structure and ground state.", "The gap in r²SCAN is typically 20 to 30% too narrow, by our tests.", "With spin–orbit coupling a gap in r²SCAN is usually too narrow, so it needn't be nearer the real one than the gap without."], "structure": {"cell": {"a": 7.394, "c": 19.232}, "sites": [["Cs", "6c", 0, 0, 0.3824], ["Th", "3a", 0, 0, 0], ["W", "9d", 0.5, 0, 0.5], ["O", "18h", 0.1218, 0.8782, 0.1763], ["O", "18h", 0.1463, 0.8537, 0.9304]], "relaxed_in": "r²SCAN", "starting_structure": "a calculated one from the Alexandria database"}, "values": {"sites": {"Cs": {"Vzz_1e21_V_per_m2": -1.45, "asymmetry": 0.0, "isotope": "133Cs", "quadrupole_coupling_size_MHz": 0.12, "highest_NQR_line_MHz": 0.026}, "Th": {"Vzz_1e21_V_per_m2": 0.85, "asymmetry": 0.0, "isotope": "229Th", "quadrupole_coupling_size_MHz": 63.7, "highest_NQR_line_MHz": 19.1}, "W": {"Vzz_1e21_V_per_m2": -26.9, "asymmetry": 0.37}, "O1": {"Vzz_1e21_V_per_m2": -4.23, "asymmetry": 0.67, "Vzz_axis": "at 83° to its shortest bond (to W)", "isotope": "17O", "quadrupole_coupling_size_MHz": 2.62, "highest_NQR_line_MHz": 0.733}, "O2": {"Vzz_1e21_V_per_m2": -0.73, "asymmetry": 0.74, "Vzz_axis": "at 44° to its shortest bond (to W)", "isotope": "17O", "quadrupole_coupling_size_MHz": 0.453, "highest_NQR_line_MHz": 0.125}}}, "ground_state": {"method": "r²SCAN", "program": "dft", "energy_above_hull_meV_per_atom": 60, "magnetic_order": "none"}, "notes_on_the_results": {"notes": ["By Löwdin's projections, O1's p orbital along the axis of Vzz holds 1.70 electrons, and the two across it 1.60 each on average; O2's p orbital along the axis of Vzz holds 1.61 electrons, and the two across it 1.63 each on average. These counts move charge from anions to cations, so they compare only between sites with like neighbours, and to about 0.03 electron. In our tests an imbalance of under 0.2 electron followed the gradient poorly."]}, "run_times": {"this_property": ["r²SCAN single point with electric field gradients (18 atoms, 5×5×5 k-mesh): 12 s on 4 vCPUs (Intel Xeon).", "r²SCAN single point (18 atoms, 5×5×5 k-mesh): 23 s on 4 vCPUs (Intel Xeon).", "Together these used 2.3 vCPU-minutes."]}}